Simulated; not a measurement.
{"property": "the formation energy and dipole of a step, from a vicinal face", "crystal": "TiN, in the rock salt structure", "terrace": "N-ended (111)", "step": "the A step (close-packed, with a square microfacet)", "vicinal_face": "(335)", "PBEsol_sizes_ang": {"terraces' width": 9.46, "step's period": 2.98, "step's height": 2.43}, "series": ["The A step (close-packed, with a square microfacet) on N-ended TiN(111), by the terraces' width", "The A step (close-packed, with a square microfacet) between N-ended (111) terraces, on the (335) faces of rock salt crystals, by the crystal"], "method": "Plane-wave PAW DFT in VASP 6.6.1, in r²SCAN+rVV10, PBEsol, RPBE and LDA, with the datasets N and Ti_pv (made for PBE), a cutoff of 500 eV and 0.3 eV of first-order Methfessel–Paxton smearing, from which the energies are extrapolated to none. In rVV10, b is 11.95. PBEsol relaxed the atoms, keeping their symmetry, until no force passed 0.005 eV/Å, with rough real-space projectors and 28 k-points in the whole zone. Each method's energy is a single point on that structure, stretched to the method's own bulk lattice, on 132 k-points in PBEsol and as dense a mesh in the others. Each slab's energy includes a small correction for the truncation of its Ewald sum. The runs have no spin. There is no spin–orbit, zero-point or thermal term. No reconstruction was tried, though some real faces and edges have one.", "definitions": "A vicinal face is a regular staircase of terraces and steps, each one layer high. The step's energy is the face's energy less that of its terraces, for each period or length of step, so it includes the steps' interaction at this spacing. The terraces' part is read from a straight line through the energies of relaxed flat slabs of 3 to 11 layers, whose single points have 1369 k-points, at as many Ti atoms for the area projected on the terrace. That fit, and the mean that gives the terrace's work function, weight the thicker slabs more. The edge can end at different rows of atoms, and 2 such endings are given, from the lowest in PBEsol up. Each is the one that lacks fewest neighbours for its composition, of those in which each of the layer's planes ends in a whole row. Compositions that are off by 1.5 atoms or more in each period weren't tried, nor edges with a singly bonded atom. No edge with partly filled rows or swapped atoms was tried. An edge with more or less N has an energy that depends on the chemical potentials. It's given midway between the limits that the pure elements set at 0 K (with N as N₂ gas), and at each limit, though other compounds may narrow that range. This terrace's planes have each element in turn, and a layer is one of each. Its surface energy is given at the midway potentials too, where its other ending may be the lower. The dipole is the fall in the work function from the flat terrace's, times the face's area for each period of step and the vacuum's permittivity, and is positive with its positive end outward. Each slab was cut from the bulk crystal with a centre of inversion, so that its two faces are alike, and no atom is held. Lengths are in Å, and atoms are listed from the outermost in. Neighbours are those within 2.53 Å as cut. An atom's move and the mean change in its distances to them are from the slab as cut. Its d centre is the mean energy of its filled d states, relative to the Fermi level.", "known_errors": "This method missed our check against 13 measured step energies, some of which are free energies at high temperature. r²SCAN+rVV10's median error was 17% (PBEsol 11%, LDA 14%, RPBE 41%), within our mark of 20%, but only 61% of clearly different pairs came in the right order, where we asked for 80%. Its eight values on Cu, Ag, Pt and Pb were all within 20%, and two on TiN(100) within 31%. On Nb(110) it was five times the measured value, whose surface probably held oxygen. Its dipoles were 28% under the measured one on Cu(111), and 76% under on Pt(111). In PBEsol tests, steps' energies on Cu(111), Cu(100), Ru(0001), Mo(110) and Ir(111) stayed within ±1.5% in slabs 16 to 24 Å thick. Al's were up to 17% higher at 18 Å than at 24 Å with a denser k-mesh and wider smearing, and their dipoles were up to 3.5 times as large, or of the other sign. From 24 to 36 Å, four of Al's then stayed within ±3%, though their dipoles still moved by 10 to 28%. One on Ir(110) varied by ±9% from 18 to 30 Å, one on Pb(100) by ±10% from 18 to 24 Å, and one on Pb(111) by ±13% from 18 to 36 Å. On wide terraces of Cu and Ag, a k-mesh 1.7 times as dense each way moved them by 1 to 3%. Relaxing in each method moved those on Cu, Ru, Mo and TiN(100) by at most 0.5%. None of 13 steps found a lower structure when shaken in a cell twice as long.", "endings": [{"ending": "the first, in which the atom with fewest neighbours is N, with 3, and each period has 0.33 fewer N atoms than the crystal and its terraces would have", "step_energy_meV_per_period": {"r²SCAN+rVV10": -663, "PBEsol": -899, "RPBE": -800, "LDA": -929}, "step_energy_meV_per_ang": {"r²SCAN+rVV10": -221.3, "PBEsol": -302.0, "RPBE": -264.4, "LDA": -314.3}, "agreement": "The methods agree on its sign, and their range is 32% of their mean.", "step_energy_at_the_Ti-rich_limit_meV_per_period": {"r²SCAN+rVV10": -1344, "PBEsol": -1547, "RPBE": -1312, "LDA": -1655}, "step_energy_at_the_N-rich_limit_meV_per_period": {"r²SCAN+rVV10": 19, "PBEsol": -251, "RPBE": -289, "LDA": -203}, "changes_in_PBEsol's_energy_per_period_in_numerical_checks": {"a slab about 13 Å thick in place of 18": "+16 meV (2%)", "a k-mesh about 1.25 times as coarse each way": "+1 meV (0%)", "the two flat slabs of the nearest thicknesses in place of the line through all": "-5 meV (1%)"}, "trial_with_spin": "In r²SCAN+rVV10, on the relaxation's k-mesh and begun with 1 μB on each transition-metal atom, the thinner slab kept no moment over 0.05 μB.", "vicinal_face's_surface_energy_J_per_m2": {"r²SCAN+rVV10": 3.07, "PBEsol": 3.232, "RPBE": 2.423, "LDA": 3.555}, "vicinal_face's_work_function_eV": {"PBEsol": 5.73, "RPBE": 5.53, "LDA": 6.01}, "step_dipole_debye_per_period": {"PBEsol": 1.007, "RPBE": 1.027, "LDA": 0.989}, "left_out": "That work function and the dipole aren't given in r²SCAN+rVV10, where the runs met their tolerance on the energy before the densities had settled enough for those.", "change_in_PBEsol's_dipole_on_the_thinner_slab": "-0.008 debye (1%)", "in_PBEsol": {"missing_neighbours_per_period_beyond_the_terraces'": 0.0, "fall_in_the_step's_energy_by_relaxation_meV_per_period": -1147, "slab": {"face": "(335)", "atoms": {"N": 29, "Ti": 26}, "thickness_in_the_terrace's_layers": 7.1, "cell_ang": [[2.978, 0.0, 0.0], [1.489, 9.763, 0.0], [0.0, 0.0, 30.0]], "upper_face's_atoms_that_lack_neighbours": ["N at 2.23 1.00 23.73; 3 neighbours; moved by +0.00 +0.20 -0.26; bonds -9.1%", "N at 2.23 8.13 23.19; 3 neighbours; moved by +0.00 +0.08 -0.15; bonds -9.9%", "Ti at 0.74 1.85 22.93; 5 neighbours; moved by +0.00 -0.08 -0.10; bonds -4.3%; d centre -3.57 eV", "N at 3.72 5.60 22.51; 3 neighbours; moved by +0.00 +0.04 -0.20; bonds -9.7%", "N at 2.23 3.07 21.95; 5 neighbours; moved by +0.00 +0.00 -0.11; bonds -0.5%"]}}}, {"ending": "the second, in which the atom with fewest neighbours is Ti, with 3, and each period has 1.3 fewer N atoms than the crystal and its terraces would have", "step_energy_meV_per_period": {"r²SCAN+rVV10": -212, "PBEsol": -813, "RPBE": -641, "LDA": -846}, "step_energy_meV_per_ang": {"r²SCAN+rVV10": -70.7, "PBEsol": -273.1, "RPBE": -211.8, "LDA": -286.3}, "agreement": "The methods agree on its sign, and their range is 101% of their mean.", "step_energy_at_the_Ti-rich_limit_meV_per_period": {"r²SCAN+rVV10": -2939, "PBEsol": -3405, "RPBE": -2687, "LDA": -3751}, "step_energy_at_the_N-rich_limit_meV_per_period": {"r²SCAN+rVV10": 2516, "PBEsol": 1778, "RPBE": 1405, "LDA": 2058}, "changes_in_PBEsol's_energy_per_period_in_numerical_checks": {"a slab about 13 Å thick in place of 18": "-22 meV (3%)", "a k-mesh about 1.25 times as coarse each way": "+0 meV (0%)", "the two flat slabs of the nearest thicknesses in place of the line through all": "+1 meV (0%)"}, "trial_with_spin": "In r²SCAN+rVV10, on the relaxation's k-mesh and begun with 1 μB on each transition-metal atom, the thinner slab kept up to 0.37 μB on an atom, and changed in energy by -22 meV for each period of step, with its terrace and all that lies beneath.", "vicinal_face's_surface_energy_J_per_m2": {"r²SCAN+rVV10": 3.316, "PBEsol": 3.28, "RPBE": 2.508, "LDA": 3.602}, "vicinal_face's_work_function_eV": {"PBEsol": 4.44, "RPBE": 4.32, "LDA": 4.66}, "step_dipole_debye_per_period": {"PBEsol": 1.999, "RPBE": 1.99, "LDA": 2.012}, "left_out": "That work function and the dipole aren't given in r²SCAN+rVV10, where the runs met their tolerance on the energy before the densities had settled enough for those.", "change_in_PBEsol's_dipole_on_the_thinner_slab": "+0.013 debye (1%)", "in_PBEsol": {"missing_neighbours_per_period_beyond_the_terraces'": 0.0, "fall_in_the_step's_energy_by_relaxation_meV_per_period": -2085, "slab": {"face": "(335)", "atoms": {"N": 28, "Ti": 27}, "thickness_in_the_terrace's_layers": 7.4, "cell_ang": [[2.978, 0.0, 0.0], [1.489, 9.763, 0.0], [0.0, 0.0, 29.3]], "upper_face's_atoms_that_lack_neighbours": ["N at 1.49 9.42 23.15; 3 neighbours; moved by +0.00 +0.11 -0.17; bonds -9.3%", "Ti at 2.98 3.19 22.75; 3 neighbours; moved by +0.00 +0.01 -0.25; bonds -7.3%; d centre -2.99 eV", "N at 2.98 6.82 22.51; 3 neighbours; moved by +0.00 +0.01 -0.17; bonds -9.5%", "Ti at 1.49 0.54 22.40; 5 neighbours; moved by +0.00 -0.14 +0.04; bonds -2.5%; d centre -3.34 eV", "N at 1.49 4.26 22.03; 5 neighbours; moved by +0.00 -0.05 +0.00; bonds -1.9%"]}}}], "terrace's_surface_energy_J_per_m2": {"r²SCAN+rVV10": 3.543, "PBEsol": 3.849, "RPBE": 2.943, "LDA": 4.207}, "terrace's_work_function_eV": {"r²SCAN+rVV10": 7.19, "PBEsol": 7.03, "RPBE": 6.82, "LDA": 7.31}, "crystal's_formation_energy_eV_per_formula_unit": {"r²SCAN+rVV10": -4.09, "PBEsol": -3.89, "RPBE": -3.07, "LDA": -4.36}, "bulk_lattices_ang": {"r²SCAN+rVV10": {"a": 4.235}, "PBEsol": {"a": 4.211}, "RPBE": {"a": 4.28}, "LDA": {"a": 4.181}}, "doubts": ["Some of these results are doubtful; see the notes after them."], "notes_on_the_results": {"doubts": ["Of the first ending: The single points leave forces of up to 0.36 eV/Å in RPBE, so relaxing further in that method would change the energy more than usual.", "Of the second ending: The single points leave forces of up to 0.40 eV/Å in r²SCAN+rVV10 and 0.37 eV/Å in RPBE, so relaxing further in those methods would change the energy more than usual. In r²SCAN+rVV10, spin lowers the thinner slab by 22 meV for each period of step, so that method's values, which are without spin, aren't of its lowest state. The other methods weren't tried with spin.", "The energy is negative in r²SCAN+rVV10, PBEsol, RPBE and LDA, by which the unreconstructed terrace may be unstable against forming steps."]}, "run_times": ["r²SCAN+rVV10 fit of a bulk lattice, in VASP, 2 runs (2 atoms): 189 to 1,588 s each on 16 vCPUs (AMD EPYC).", "PBEsol fit of a bulk lattice, in VASP, 2 runs (2 atoms): 48 to 453 s each on 16 vCPUs (AMD EPYC).", "RPBE fit of a bulk lattice, in VASP, 2 runs (2 atoms): 60 to 341 s each on 16 vCPUs (AMD EPYC).", "LDA fit of a bulk lattice, in VASP, 2 runs (2 atoms): 68 to 409 s each on 16 vCPUs (AMD EPYC).", "PBEsol relaxation of a slab, in VASP, 4 runs (39 to 55 atoms): 508 to 2,688 s each on 32 vCPUs (AMD EPYC, Intel Xeon).", "r²SCAN+rVV10 single point of a slab, in VASP, 5 runs (39 to 55 atoms): 263 to 5,139 s each on 32 vCPUs (AMD EPYC, Intel Xeon).", "PBEsol relaxation of a slab, in VASP, 9 runs (7 to 23 atoms): 176 to 2,213 s each on 16 vCPUs (AMD EPYC, Intel Xeon).", "r²SCAN+rVV10 single point of a slab, in VASP, 10 runs (7 to 23 atoms): 245 to 2,651 s each on 16 vCPUs (AMD EPYC).", "r²SCAN+rVV10 fit of a bond length, in VASP (2 atoms): 509 s on 16 vCPUs (AMD EPYC).", "PBEsol single point of a slab, in VASP, 6 runs (39 to 55 atoms): 934 to 2,398 s each on 32 vCPUs (AMD EPYC, Intel Xeon).", "PBEsol single point of a slab, in VASP, 10 runs (7 to 23 atoms): 128 to 1,113 s each on 16 vCPUs (AMD EPYC, Intel Xeon).", "PBEsol fit of a bond length, in VASP (2 atoms): 61 s on 16 vCPUs (AMD EPYC).", "RPBE single point of a slab, in VASP, 2 runs (55 atoms): 2,083 to 2,095 s each on 32 vCPUs (AMD EPYC).", "RPBE single point of a slab, in VASP, 13 runs (7 to 23 atoms): 121 to 1,559 s each on 16 vCPUs (AMD EPYC, Intel Xeon).", "RPBE fit of a bond length, in VASP (2 atoms): 78 s on 16 vCPUs (AMD EPYC).", "LDA single point of a slab, in VASP, 2 runs (55 atoms): 1,956 to 2,069 s each on 32 vCPUs (AMD EPYC).", "LDA single point of a slab, in VASP, 10 runs (7 to 23 atoms): 123 to 1,494 s each on 16 vCPUs (AMD EPYC).", "LDA fit of a bond length, in VASP (2 atoms): 56 s on 16 vCPUs (AMD EPYC)."]}